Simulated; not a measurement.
{"formula": "Mg2NiWO6", "space_group": "P2_1/c", "property": "orbital make-up of the electronic states", "method": {"name": "r²SCAN+U (U = 2.4 eV on Ni and 3 eV on W), with Löwdin's projections of the states", "program": "our DFT code", "known_error": "In our tests on eleven compounds of Cr to Ni, VASP's U, which acts on other orbitals than our DFT code's, gave the d states 1 to 9 points more of the valence edge, in one made the lowest empty state another band's, and moved the d states' centre up by up to 0.4 eV and the anion's p down by up to 0.6 in the five where those were compared, while another choice of orbitals often changes a share by 10 to 60% of itself."}, "notes": ["Our DFT code projects the states on free atoms' orbitals, made orthogonal by Löwdin's method, and our own script averages over energy, so counts and shares are approximate.", "A shell's centre is the mean energy of the middle 80% of its filled states, over all its element's atoms, and its marks are the means around their 10% and 90% points. Its count includes its share of the bonds, so a formally empty shell has one too.", "What a shell has below the lowest energy that is counted, as in the 2s bands of N, O and F, is left out, so its count can be short.", "Energies are from the valence-band top, and states are counted down to −12 eV. A shell may have gaps between its marks, so its centre is a mean and needn't be a level. Weight in a distant band can pull a mark far out, and the centre too.", "The U lowers the filled states of the shell that it acts on and raises the empty ones, so these figures depend on its size.", "The shares of the highest filled and the lowest empty state are means over any states that are degenerate with them. Those within 0.3 eV can differ, since a flatter band nearby can outweigh that state.", "The rest of the states lies in shells that aren't named, such as most elements' outer s, or in no orbital, as between the atoms. Most metals' empty p shells aren't projected on, so their neighbours' counts and shares take in part of that weight.", "These states are calculated without spin–orbit coupling, which would split W 5d.", "The remaining notes are on the crystal's structure and ground state.", "In our tests on oxides of divalent Mn or Ni, the gap in r²SCAN with a U was mostly too narrow, by up to 1.8 eV.", "r²SCAN+U can choose the wrong magnetic order, or give one to a crystal that really has none."], "values": {"filled_shells": {"Ni 3d": {"electrons_per_atom": 8.2, "centre_eV": -2.46, "lower_mark_eV": -5.2, "upper_mark_eV": -0.6}, "W 5d": {"electrons_per_atom": 3.0, "centre_eV": -4.78, "lower_mark_eV": -6.0, "upper_mark_eV": -2.4}, "O 2p": {"electrons_per_atom": 5.1, "centre_eV": -2.84, "lower_mark_eV": -5.5, "upper_mark_eV": -0.8}}, "shares_within_0.3_eV_of_the_valence_band_top_percent": {"O 2p": 73, "Ni 3d": 23, "W 5d": 1, "the rest": 3}, "shares_within_0.3_eV_of_the_conduction_band_bottom_percent": {"W 5d": 57, "O 2p": 21, "Ni 3d": 15, "the rest": 8}, "shares_of_the_highest_filled_state_percent": {"O 2p": 70, "Ni 3d": 27, "the rest": 3}, "shares_of_the_lowest_empty_state_percent": {"W 5d": 69, "O 2p": 20, "the rest": 11}}, "structure": {"cell": {"a": 5.094, "b": 5.28, "c": 9.07, "beta": 123.79}, "sites": [["Mg", "4e", 0.2284, 0.0543, 0.7364], ["Ni", "2a", 0, 0, 0], ["W", "2d", 0.5, 0, 0.5], ["O", "4e", 0.131, 0.1765, 0.4452], ["O", "4e", 0.2504, 0.697, 0.4171], ["O", "4e", 0.3936, 0.0742, 0.2633]], "relaxed_in": "r²SCAN+U (U = 2.4 eV on Ni and 3 eV on W)", "starting_structure": "a calculated one from the Materials Project"}, "ground_state": {"method": "r²SCAN+U", "program": "our DFT code", "energy_above_hull_meV_per_atom": 85, "magnetic_order": "antiferromagnetic"}, "run_times": {"this_property": ["Our DFT code, r²SCAN+U single point with density of states (40 atoms, 45 k-points, 539-point k-mesh for the density of states, spin-polarised): 5.7 min on 16 vCPUs (AMD EPYC)."]}}